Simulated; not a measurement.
{"material": "amorphous SiO₂/largely crystalline HfO₂ with an oxide layer of 75% Al and 25% Nb", "family": "dipole layers between amorphous silica and largely crystalline hafnia", "design": {"dopant": "Nb", "codopant": "Al", "share": 75}, "added_cations_1e14_per_cm2": {"Al": 5.44, "Nb": 1.81}, "method": "Learned potentials made this structure. NEP89 quenched the two films, and PET-MAD relaxed them, and then, with every mass set to 25 u, melted the middle of the stack at 5000 K, held it at 3200 K for 4.5 ps, cooled it to 1400 K in 9 ps and then to 100 K, and relaxed it. r²SCAN at 500 eV (PAW, Γ point, dipole correction) then relaxed it for up to 12 steps, towards 0.12 eV/Å. Atoms tagged 0 stayed where the potentials put them, and those tagged 2 moved as one body. The undoped stacks' and crystalline oxides' values were calculated beforehand in the DFT code, with the same PAW files. A threshold shift is the vacuum step of a blank, which is the same stack with a layer of HfO₂, less this stack's.", "check_against_measurements": "This method missed its check: for six elements, differences between mean shifts were 0.32 V off, where 0.25 was allowed and predicting no change gives 0.44. That supports a large change's direction, and not its size. The other quantities are unchecked. Measured with Al alone, in other stacks: +40 mV for each 10¹⁴/cm² (Suarez-Segovia et al., IEEE Electron Device Letters), and +0.12 V for 0.56 nm of its oxide (Zheng et al., IEEE Transactions on Electron Devices, 2022). No measured shift was compared for Nb.", "limits": "There is no silicon channel, gate metal or fixed charge, and the layer was put at the interface by hand. The potentials have no explicit long-range electrostatics. PET-MAD's energies favour large dipoles more than r²SCAN's do, so it probably exaggerates differences between layers. The slab's free faces can set its gap. The melt's height is fixed by an assumed volume for each oxide, which the added thickness mostly repeats.", "note": "This is one small glass. Its step scatters from glass to glass by 0.6 to 1.2 V, depending on the layer, so only the mean of many is a prediction. A state's shares are as the DFT code divides it among the atoms, and another division would give other shares.", "zero_of_the_shifts": "The blank only adds HfO₂ to HfO₂, which should shift nothing, yet its vacuum step lies 0.26 ± 0.05 V from that of the stack with no layer, for an unknown cause. So the zero of these shifts is unsure by about that much, and those from the blank were mostly more negative than the measured ones.", "threshold_shift_of_all_cells_V": {"mean": 0.291, "standard_error": 0.074, "cells": 128, "mean_from_the_stack_with_no_layer": 0.556}, "r2SCAN": {"vacuum_step_hafnia_less_silica_eV": -2.267, "slab_gap_eV": 2.745, "highest_filled_state_shares": {"O": 0.96, "Si": 0.04, "Hf": 0.0, "Al": 0.0, "Nb": 0.0}, "lowest_empty_state_shares": {"O": 0.33, "Si": 0.0, "Hf": 0.03, "Al": 0.0, "Nb": 0.63}, "threshold_shift_V": 0.977, "largest_force_left_eV_per_angstrom": 0.348, "dopants": {"Al": {"effective_coordination_number": 3.97, "oxygen_bond_angstrom": 1.776, "share_of_its_oxygens_on_Si": 0.28, "share_of_its_oxygens_on_Hf": 0.72}, "Nb": {"effective_coordination_number": 4.65, "oxygen_bond_angstrom": 1.921, "share_of_its_oxygens_on_Si": 0.11, "share_of_its_oxygens_on_Hf": 0.67}}, "Si_O_Si_bridges": 45, "oxygens_on_one_Si": 6, "O_O_bonds": 0}, "structure_from_the_learned_potentials": {"cell_angstrom": [10.5, 10.5, 29.0], "elements": "O O O Si O Si Si Si Si O O O Si O O Si O O Si O Si O O Si O Si O Si O Si O O O O O Si O O Si O Si O O O O O O Si O O O O O O O Si O Si Si Si Si O Si O O O O O Si O O O O Hf O Hf Hf O O O O O O O O O Hf Hf O O O Hf O Hf O O O O Hf O Hf O O O Hf O Hf Hf O O O O Hf Hf Hf O Hf Hf O Hf O O O Hf Hf Hf O O O Hf O Hf O O O O O O O O Hf O O O O O O O O O O O O Al Nb O Al Al Al O Nb O O Al Al O", "tags": "1010011110010111110000110000100011111101010100100001000111101011010101002212212212222111212111222221221121112122122111121111221212211121211112221111111111111111111111", "positions_angstrom": [[2.995, 5.405, 10.294], [8.64, 5.703, 7.638], [2.356, 9.861, 9.236], [5.654, 4.928, 6.828], [6.681, 10.021, 8.937], [5.966, 0.935, 9.205], [0.604, 3.985, 12.064], [3.099, 6.826, 11.11], [1.722, 4.884, 9.383], [6.353, 4.644, 8.274], [8.553, 8.902, 7.519], [0.45, 2.39, 12.277], [1.719, 0.686, 8.619], [8.292, 0.784, 12.078], [7.667, 6.132, 11.87], [7.088, 1.85, 11.721], [2.854, 1.41, 11.943], [8.313, 1.004, 16.08], [2.967, 1.622, 6.049], [2.766, 3.223, 5.738], [8.082, 9.222, 9.017], [2.188, 3.916, 8.107], [7.685, 7.919, 9.946], [9.342, 10.137, 11.503], [8.873, 7.211, 5.49], [7.969, 4.474, 8.484], [9.904, 9.843, 5.478], [2.728, 4.519, 6.692], [9.673, 4.664, 12.384], [0.227, 0.651, 6.019], [0.451, 7.987, 6.86], [4.494, 1.259, 5.556], [4.614, 0.708, 10.071], [9.174, 10.069, 9.87], [8.406, 4.472, 10.009], [2.775, 8.356, 9.446], [1.264, 1.548, 9.886], [4.045, 9.732, 12.291], [8.563, 2.838, 6.096], [0.404, 10.443, 11.829], [8.208, 5.837, 6.067], [6.942, 1.874, 10.1], [2.876, 1.287, 7.644], [5.634, 1.397, 12.34], [8.455, 3.114, 7.71], [5.592, 3.574, 5.962], [1.744, 4.509, 13.049], [9.53, 8.482, 6.306], [0.432, 0.506, 7.635], [6.58, 5.996, 6.02], [1.726, 0.815, 5.357], [1.778, 7.698, 10.584], [4.114, 5.325, 6.953], [0.811, 6.047, 8.646], [7.326, 1.817, 5.681], [7.701, 7.722, 11.569], [3.707, 6.366, 18.536], [1.297, 1.275, 11.492], [6.248, 8.285, 14.09], [1.43, 6.865, 7.394], [4.295, 0.664, 11.683], [1.761, 5.754, 6.243], [8.264, 4.655, 11.613], [0.806, 4.16, 10.466], [8.563, 4.352, 5.411], [3.274, 6.974, 12.681], [5.712, 1.647, 7.795], [4.128, 7.803, 10.199], [5.797, 2.002, 6.224], [8.962, 8.654, 12.074], [2.737, 7.598, 8.024], [9.898, 2.016, 5.715], [8.166, 3.032, 21.829], [9.64, 10.031, 23.214], [9.416, 1.258, 19.752], [9.642, 3.031, 23.214], [1.803, 8.28, 22.111], [9.525, 8.119, 19.405], [0.436, 4.779, 23.582], [2.916, 6.53, 21.826], [9.294, 10.106, 17.9], [5.637, 6.532, 21.632], [8.495, 1.282, 23.642], [3.244, 4.781, 23.64], [8.164, 6.534, 21.83], [6.272, 7.006, 17.62], [5.396, 2.846, 19.575], [2.508, 4.835, 18.021], [0.435, 8.281, 23.584], [6.259, 2.473, 17.727], [5.636, 10.031, 21.633], [5.309, 10.157, 19.348], [1.51, 8.215, 19.969], [0.106, 6.427, 19.598], [0.389, 3.03, 21.626], [5.684, 1.28, 23.589], [2.918, 3.031, 21.826], [8.495, 8.283, 23.643], [4.39, 3.03, 23.216], [4.367, 8.431, 19.83], [7.053, 1.282, 22.118], [3.242, 1.282, 23.639], [2.112, 9.214, 14.419], [4.029, 9.819, 17.645], [7.055, 4.782, 22.116], [1.525, 9.966, 18.028], [5.496, 6.673, 19.5], [0.236, 10.126, 19.516], [0.387, 10.03, 21.627], [6.224, 4.805, 19.856], [0.387, 6.531, 21.627], [8.496, 4.784, 23.642], [8.047, 8.313, 18.085], [7.051, 8.282, 22.119], [1.805, 4.779, 22.111], [1.376, 1.296, 20.032], [0.1, 2.913, 19.564], [2.852, 8.31, 18.444], [3.117, 1.761, 16.151], [4.387, 10.03, 23.217], [4.735, 8.397, 14.58], [7.107, 9.377, 14.888], [1.21, 3.201, 17.89], [8.068, 1.35, 18.2], [1.804, 1.281, 22.11], [9.64, 6.531, 23.214], [0.846, 6.016, 17.756], [5.684, 4.78, 23.586], [5.438, 4.555, 15.908], [4.388, 6.53, 23.216], [5.639, 3.03, 21.632], [2.5, 10.222, 16.233], [4.256, 1.233, 19.707], [6.724, 10.103, 17.676], [3.242, 8.281, 23.638], [6.911, 8.256, 19.809], [0.435, 1.282, 23.582], [6.812, 1.267, 19.914], [8.623, 6.531, 17.18], [8.121, 4.481, 15.838], [9.756, 4.69, 16.978], [2.915, 10.031, 21.827], [8.164, 10.032, 21.83], [5.683, 8.281, 23.591], [1.657, 4.786, 19.968], [6.868, 6.821, 14.632], [5.593, 1.471, 15.483], [2.278, 8.087, 16.564], [0.775, 0.958, 15.985], [9.194, 2.94, 17.858], [7.402, 3.385, 12.178], [4.057, 3.518, 18.196], [10.096, 8.926, 15.643], [0.997, 7.992, 15.278], [6.905, 5.807, 16.14], [0.699, 6.358, 14.978], [1.497, 4.892, 14.703], [3.451, 8.572, 13.406], [9.785, 0.018, 16.128], [2.699, 4.261, 15.981], [4.779, 2.848, 16.417], [0.31, 3.748, 15.493], [6.469, 8.277, 12.484], [1.482, 2.599, 16.217], [6.757, 0.214, 15.869], [9.555, 4.807, 19.376]]}, "structure_after_r2SCAN": {"cell_angstrom": [10.5, 10.5, 29.0], "elements": "O O O Si O Si Si Si Si O O O Si O O Si O O Si O Si O O Si O Si O Si O Si O O O O O Si O O Si O Si O O O O O O Si O O O O O O O Si O Si Si Si Si O Si O O O O O Si O O O O Hf O Hf Hf O O O O O O O O O Hf Hf O O O Hf O Hf O O O O Hf O Hf O O O Hf O Hf Hf O O O O Hf Hf Hf O Hf Hf O Hf O O O Hf Hf Hf O O O Hf O Hf O O O O O O O O Hf O O O O O O O O O O O O Al Nb O Al Al Al O Nb O O Al Al O", "tags": "1010011110010111110000110000100011111101010100100001000111101011010101002212212212222111212111222221221121112122122111121111221212211121211112221111111111111111111111", "positions_angstrom": [[3.06, 5.376, 10.226], [8.64, 5.703, 7.638], [2.341, 9.849, 9.255], [5.654, 4.928, 6.828], [6.681, 10.021, 8.937], [5.981, 0.943, 9.197], [0.688, 3.997, 12.021], [3.275, 6.774, 11.041], [1.744, 4.888, 9.357], [6.353, 4.644, 8.274], [8.553, 8.902, 7.519], [0.517, 2.415, 12.292], [1.719, 0.686, 8.619], [8.297, 0.759, 12.072], [7.741, 6.122, 11.889], [7.117, 1.85, 11.714], [2.878, 1.396, 11.964], [9.18, 0.82, 15.954], [2.967, 1.622, 6.049], [2.766, 3.223, 5.738], [8.082, 9.222, 9.017], [2.188, 3.916, 8.107], [7.708, 7.907, 9.937], [9.358, 10.132, 11.49], [8.873, 7.211, 5.49], [7.969, 4.474, 8.484], [9.904, 9.843, 5.478], [2.728, 4.519, 6.692], [9.768, 4.685, 12.374], [0.227, 0.651, 6.019], [0.451, 7.987, 6.86], [4.494, 1.259, 5.556], [4.619, 0.727, 10.054], [9.183, 10.065, 9.866], [8.433, 4.466, 10.008], [2.819, 8.354, 9.443], [1.285, 1.547, 9.897], [4.074, 9.72, 12.224], [8.563, 2.838, 6.096], [0.415, 10.452, 11.838], [8.208, 5.837, 6.067], [6.956, 1.878, 10.1], [2.876, 1.287, 7.644], [5.652, 1.407, 12.329], [8.455, 3.114, 7.71], [5.592, 3.574, 5.962], [1.946, 4.542, 12.846], [9.53, 8.482, 6.306], [0.432, 0.506, 7.635], [6.58, 5.996, 6.02], [1.726, 0.815, 5.357], [1.92, 7.666, 10.657], [4.114, 5.325, 6.953], [0.811, 6.047, 8.646], [7.326, 1.817, 5.681], [7.754, 7.703, 11.546], [4.448, 6.127, 18.45], [1.321, 1.275, 11.497], [6.463, 8.368, 14.074], [1.43, 6.865, 7.394], [4.322, 0.674, 11.656], [1.761, 5.754, 6.243], [8.345, 4.645, 11.611], [0.828, 4.153, 10.426], [8.563, 4.352, 5.411], [3.634, 6.868, 12.602], [5.712, 1.647, 7.795], [4.222, 7.791, 10.104], [5.797, 2.002, 6.224], [9.01, 8.637, 12.059], [2.737, 7.598, 8.024], [9.898, 2.016, 5.715], [8.986, 2.862, 21.702], [10.46, 9.861, 23.086], [10.253, 1.24, 19.611], [10.461, 2.862, 23.087], [2.622, 8.111, 21.983], [10.297, 7.864, 19.166], [1.256, 4.61, 23.454], [3.735, 6.361, 21.699], [10.132, 10.076, 17.893], [6.456, 6.363, 21.505], [9.314, 1.113, 23.515], [4.063, 4.612, 23.513], [8.984, 6.365, 21.703], [6.996, 6.905, 17.48], [6.158, 2.65, 19.446], [3.221, 4.618, 17.843], [1.255, 8.112, 23.457], [7.016, 2.32, 17.592], [6.455, 9.862, 21.506], [6.173, 9.917, 19.208], [2.269, 8.066, 19.858], [0.787, 6.15, 19.516], [1.209, 2.861, 21.499], [6.504, 1.111, 23.462], [3.738, 2.862, 21.698], [9.315, 8.114, 23.515], [5.209, 2.86, 23.089], [5.157, 8.233, 19.75], [7.873, 1.113, 21.99], [4.062, 1.112, 23.512], [2.347, 8.832, 14.441], [4.881, 9.481, 17.481], [7.874, 4.612, 21.989], [2.393, 9.767, 17.876], [6.29, 6.5, 19.361], [1.125, 10.045, 19.396], [1.206, 9.86, 21.5], [6.974, 4.623, 19.707], [1.207, 6.362, 21.5], [9.316, 4.614, 23.514], [8.926, 8.166, 17.833], [7.871, 8.113, 21.992], [2.625, 4.61, 21.983], [2.215, 1.13, 19.92], [0.898, 2.877, 19.426], [3.644, 8.095, 18.391], [3.921, 1.475, 16.023], [5.206, 9.861, 23.09], [4.942, 8.704, 14.569], [7.522, 9.349, 14.734], [2.089, 2.854, 17.769], [8.915, 1.32, 18.087], [2.623, 1.112, 21.983], [10.46, 6.362, 23.086], [1.376, 5.565, 17.666], [6.504, 4.611, 23.459], [6.107, 4.448, 15.905], [5.207, 6.36, 23.089], [6.459, 2.861, 21.505], [3.38, 9.863, 16.051], [5.093, 0.986, 19.538], [7.573, 10.005, 17.53], [4.062, 8.111, 23.511], [7.708, 8.111, 19.643], [1.255, 1.112, 23.454], [7.644, 1.132, 19.772], [9.254, 6.286, 16.992], [8.754, 4.554, 15.29], [10.404, 4.585, 16.416], [3.734, 9.862, 21.699], [8.984, 9.863, 21.702], [6.503, 8.111, 23.464], [2.444, 4.591, 19.81], [6.961, 6.871, 14.605], [6.455, 1.449, 15.32], [2.916, 7.699, 16.551], [1.6, 0.595, 15.811], [9.932, 3.039, 17.7], [7.489, 3.37, 12.187], [4.789, 3.318, 18.07], [10.504, 8.498, 15.999], [1.472, 7.621, 15.476], [7.479, 5.744, 15.944], [1.161, 5.943, 15.106], [2.139, 4.594, 14.542], [3.667, 8.471, 13.301], [10.592, -0.238, 16.107], [3.412, 4.05, 15.768], [5.509, 2.675, 16.299], [1.069, 3.336, 15.276], [6.512, 8.277, 12.456], [2.247, 2.256, 16.103], [7.569, 0.165, 15.774], [10.258, 4.576, 19.813]]}, "run_times": ["melt and quench of 2 cells with the learned potential PET-MAD, 64 runs (166 atoms): 2,433 to 7,485 s each on 4 vCPUs (AMD EPYC, Intel Xeon).", "r²SCAN relaxation, 128 runs (166 atoms): 93 to 1,123 s each on 16 vCPUs (AMD EPYC, Intel Xeon).", "HSE06 single point, 4 runs (166 atoms): 483 to 681 s each on 16 vCPUs (AMD EPYC)."]}